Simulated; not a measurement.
{"series": "Core levels after a step on amorphous SiO₂ with 4.1 OH per nm²: first MCl₅ binds at O–H and loses Cl as HCl; then the grafted group loses Cl as HCl to another O–H; and in this step the grafted group loses Cl as HCl to another O–H", "what_changes": "the central atom M", "about": "These values are gathered from the members' own records, and the series may have further members that aren't given here. A pair of members is compared in the methods that have both. The methods disagree on it if two put it in opposite orders, each by more than any stated margin, and it's otherwise too close to tell if one is within that margin. Signs are counted likewise. A percentage is null where the mean size is within the margin. Agreement between methods doesn't show that they're right.", "quantities": [{"quantity": "Cl 2p3/2 binding energy from the clean face's vacuum level, in eV", "methods_and_checks": ["Plane-wave PAW DFT in VASP 6.6.1, as the difference of total energies with and without a core hole, corrected on a surface for the hole's periodic images. Each functional takes the same structure, which r²SCAN+rVV10 in our DFT code relaxed, mostly from a learned potential's proposal. Each element's binding energies are tied to one measured line, so the functionals' agreement on their size shows little, and it's their changes between members that test them. The runs have a frozen core, and on our test molecules r²SCAN's 2p shifts of Al, Si, P and S were on average 6 to 7% larger than all-electron PySCF's, by up to 0.6 eV, and some metals' were off by as large a share or more. A small shift whose initial- and final-state parts nearly cancel can be off by a larger one. A member with unlike atoms of an element gives the sort that its note names. Unless the quantity names an element, that atom can be of another element from one member to the next, as the one that binds comes first. Outside metals each face has its own zero, its vacuum level, so a change of binding energy between faces includes that of their potentials, and spectra wouldn't show it as it stands. Members can differ in their site and coverage, and their own records have the known errors."], "members": [{"member": "Mo", "note": "2p3/2 of Cl in Cl2Mo, bonded to Mo; the mean of 1 at 204.78 and 1 at 205.41 in r²SCAN; its sort is unchecked against measurements", "r²SCAN": 205.09, "HSE06": 205.19, "PBEsol": 205.07}, {"member": "Ta", "note": "2p3/2 of Cl in Cl2Ta, bonded to Ta; the mean of 1 at 204.95 and 1 at 205.75 in r²SCAN; its sort is unchecked against measurements", "r²SCAN": 205.35, "HSE06": 205.42, "PBEsol": 205.33}], "agreement": {"margin": 0.1, "all methods": {"on_each_member's_sign": {"agree": 2, "disagree": 0}, "on_each_pair's_order": {"agree": 1, "disagree": 0}}, "HSE06 against r²SCAN": {"on_each_member's_sign": {"agree": 2, "disagree": 0}, "on_each_pair's_order": {"agree": 1, "disagree": 0}, "mean_difference": 0.085, "mean_absolute_difference_as_percent_of_the_mean_size": 0.0, "mean_absolute_difference_in_changes_between_members_as_percent_of_their_mean_size": 11.5}, "PBEsol against r²SCAN": {"on_each_member's_sign": {"agree": 2, "disagree": 0}, "on_each_pair's_order": {"agree": 1, "disagree": 0}, "mean_difference": -0.02, "mean_absolute_difference_as_percent_of_the_mean_size": 0.0, "mean_absolute_difference_in_changes_between_members_as_percent_of_their_mean_size": 0.0}}}, {"quantity": "shift from the substrate's own line, of a surface atom that the species has changed, in eV", "methods_and_checks": ["Plane-wave PAW DFT in VASP 6.6.1, as the difference of total energies with and without a core hole, corrected on a surface for the hole's periodic images. Each functional takes the same structure, which r²SCAN+rVV10 in our DFT code relaxed, mostly from a learned potential's proposal. Each element's binding energies are tied to one measured line, so the functionals' agreement on their size shows little, and it's their changes between members that test them. The runs have a frozen core, and on our test molecules r²SCAN's 2p shifts of Al, Si, P and S were on average 6 to 7% larger than all-electron PySCF's, by up to 0.6 eV, and some metals' were off by as large a share or more. A small shift whose initial- and final-state parts nearly cancel can be off by a larger one. A member with unlike atoms of an element gives the sort that its note names. Unless the quantity names an element, that atom can be of another element from one member to the next, as the one that binds comes first. Outside metals each face has its own zero, its vacuum level, so a change of binding energy between faces includes that of their potentials, and spectra wouldn't show it as it stands. Members can differ in their site and coverage, and their own records have the known errors."], "members": [{"member": "Mo", "note": "1s of surface O bonded to Si, and to Mo of the species; the mean of 1 at -1.46 and 2 at -0.52 in r²SCAN; its sort is unchecked against measurements", "r²SCAN": -0.83, "HSE06": -0.75, "PBEsol": -0.76}, {"member": "Ta", "note": "1s of surface O bonded to Si, and to Ta of the species; its sort is unchecked against measurements", "r²SCAN": -0.42, "HSE06": -0.36, "PBEsol": -0.37}], "agreement": {"margin": 0.1, "all methods": {"on_each_member's_sign": {"agree": 2, "disagree": 0}, "on_each_pair's_order": {"agree": 1, "disagree": 0}}, "HSE06 against r²SCAN": {"on_each_member's_sign": {"agree": 2, "disagree": 0}, "on_each_pair's_order": {"agree": 1, "disagree": 0}, "mean_difference": 0.07, "mean_absolute_difference_as_percent_of_the_mean_size": 11.2, "mean_absolute_difference_in_changes_between_members_as_percent_of_their_mean_size": 4.9}, "PBEsol against r²SCAN": {"on_each_member's_sign": {"agree": 2, "disagree": 0}, "on_each_pair's_order": {"agree": 1, "disagree": 0}, "mean_difference": 0.06, "mean_absolute_difference_as_percent_of_the_mean_size": 9.6, "mean_absolute_difference_in_changes_between_members_as_percent_of_their_mean_size": 4.9}}}]}